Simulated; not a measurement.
{"material": "amorphous SiO₂/largely crystalline HfO₂ with an oxide layer of 75% Po and 25% In", "family": "dipole layers between amorphous silica and largely crystalline hafnia", "design": {"dopant": "Po", "codopant": "In", "share": 25}, "added_cations_1e14_per_cm2": {"In": 1.81, "Po": 5.44}, "method": "Learned potentials made this structure. NEP89 quenched the two films, and PET-MAD relaxed them, and then, with every mass set to 25 u, melted the middle of the stack at 5000 K, held it at 3200 K for 4.5 ps, cooled it to 1400 K in 9 ps and then to 100 K, and relaxed it. r²SCAN at 500 eV (PAW, Γ point, dipole correction) then relaxed it for up to 12 steps, towards 0.12 eV/Å. Atoms tagged 0 stayed where the potentials put them, and those tagged 2 moved as one body. The undoped stacks' and crystalline oxides' values were calculated beforehand in the DFT code, with the same PAW files. A threshold shift is the vacuum step of a blank, which is the same stack with a layer of HfO₂, less this stack's.", "check_against_measurements": "This method missed its check: for six elements, differences between mean shifts were 0.32 V off, where 0.25 was allowed and predicting no change gives 0.44. That supports a large change's direction, and not its size. The other quantities are unchecked. No measured shift was compared for In. No measured shift was compared for Po.", "limits": "There is no silicon channel, gate metal or fixed charge, and the layer was put at the interface by hand. The potentials have no explicit long-range electrostatics. PET-MAD's energies favour large dipoles more than r²SCAN's do, so it probably exaggerates differences between layers. The slab's free faces can set its gap. The melt's height is fixed by an assumed volume for each oxide, which the added thickness mostly repeats.", "note": "This is one small glass. Its step scatters from glass to glass by 0.6 to 1.2 V, depending on the layer, so only the mean of many is a prediction. A state's shares are as the DFT code divides it among the atoms, and another division would give other shares.", "zero_of_the_shifts": "The blank only adds HfO₂ to HfO₂, which should shift nothing, yet its vacuum step lies 0.26 ± 0.05 V from that of the stack with no layer, for an unknown cause. So the zero of these shifts is unsure by about that much, and those from the blank were mostly more negative than the measured ones.", "threshold_shift_of_all_cells_V": {"mean": -0.716, "standard_error": 0.068, "cells": 125, "mean_from_the_stack_with_no_layer": -0.455}, "r2SCAN": {"vacuum_step_hafnia_less_silica_eV": -0.187, "slab_gap_eV": 2.026, "highest_filled_state_shares": {"O": 0.95, "Si": 0.0, "Hf": 0.05, "Po": 0.0, "In": 0.0}, "lowest_empty_state_shares": {"O": 0.44, "Si": 0.04, "Hf": 0.0, "Po": 0.52, "In": 0.0}, "threshold_shift_V": -1.333, "largest_force_left_eV_per_angstrom": 1.172, "dopants": {"In": {"effective_coordination_number": 4.05, "oxygen_bond_angstrom": 2.077, "share_of_its_oxygens_on_Si": 0.75, "share_of_its_oxygens_on_Hf": 0.25}, "Po": {"effective_coordination_number": 3.57, "oxygen_bond_angstrom": 2.069, "share_of_its_oxygens_on_Si": 0.45, "share_of_its_oxygens_on_Hf": 0.4}}, "Si_O_Si_bridges": 40, "oxygens_on_one_Si": 16, "O_O_bonds": 0}, "structure_from_the_learned_potentials": {"cell_angstrom": [10.5, 10.5, 30.0], "elements": "O Si O Si O O O Si O O Si Si O O Si Si O Si O Si O O O O O O Si O O Si Si O Si O O O O O O O O O Si O Si Si Si Si O O O O O O O O Si Si O O O O Si Si O O Si O O O O Si O O Hf O Hf O O O O O O O Hf Hf O Hf O O O O O O O O O O O Hf O Hf O O O Hf Hf O Hf O Hf O O O O Hf O O O O O Hf Hf Hf O Hf O Hf O O O O O Hf Hf O Hf Hf Hf O Hf O Hf O O Po O Po Po O O O O O In O O In Po O Po O O Po O O O", "tags": "10011010111001110001011000111001110010000001100101111000100010110011111012112111111111122212211122222221211122212221212122211111222121122221112211111111111111111111111", "positions_angstrom": [[5.996, 1.621, 12.651], [8.084, 5.656, 6.891], [2.458, 1.23, 8.087], [9.427, 2.457, 17.308], [4.072, 5.945, 10.167], [4.621, 7.228, 5.796], [2.524, 3.109, 10.141], [8.967, 0.831, 7.476], [5.34, 6.186, 12.42], [5.731, 8.081, 10.692], [2.322, 4.282, 13.663], [7.81, 8.662, 7.093], [7.625, 8.585, 8.726], [8.353, 6.418, 10.983], [4.27, 5.3, 11.617], [6.556, 9.144, 9.814], [8.011, 5.58, 8.52], [2.859, 3.557, 6.058], [8.404, 7.239, 6.564], [8.464, 6.837, 12.536], [5.014, 1.647, 7.534], [8.245, 0.329, 13.177], [8.682, 1.701, 10.878], [6.356, 9.006, 6.461], [0.539, 3.223, 8.256], [4.599, 8.04, 8.26], [6.05, 2.783, 11.498], [9.51, 4.218, 10.315], [7.249, 7.882, 12.86], [5.016, 5.669, 6.21], [3.93, 6.607, 8.686], [7.296, 10.032, 10.923], [1.238, 7.385, 9.551], [4.712, 3.706, 11.679], [9.648, 1.973, 6.527], [4.716, 5.544, 7.788], [1.294, 0.868, 10.546], [10.43, 6.488, 9.244], [6.643, 5.344, 6.126], [5.637, 10.237, 9.049], [2.336, 6.854, 8.444], [2.965, 3.714, 7.67], [6.07, 1.26, 8.681], [7.321, 3.739, 11.639], [5.71, 7.772, 12.299], [10.417, 3.417, 6.737], [4.815, 8.59, 6.73], [8.546, 0.247, 11.582], [9.85, 0.458, 8.77], [9.857, 9.898, 11.203], [1.971, 7.886, 18.596], [9.654, 3.073, 12.782], [1.715, 7.289, 11.102], [3.967, 4.629, 5.463], [7.546, 1.38, 8.034], [0.984, 8.976, 9.335], [6.926, 1.01, 13.888], [3.644, 0.997, 6.945], [3.87, 9.921, 6.515], [9.304, 4.615, 6.506], [1.978, 2.807, 12.953], [1.226, 3.705, 5.755], [9.091, 5.684, 9.736], [8.87, 3.221, 11.421], [8.76, 9.914, 6.688], [3.258, 1.998, 5.699], [0.257, 10.282, 9.911], [4.686, 8.715, 13.081], [5.876, 2.158, 10.016], [7.408, 2.125, 14.935], [0.681, 0.218, 19.496], [2.073, 2.758, 8.622], [10.455, 5.765, 18.566], [3.275, 9.222, 22.715], [8.538, 4.744, 18.538], [4.507, 1.752, 15.929], [1.522, 8.108, 23.0], [8.51, 8.049, 20.838], [10.055, 2.959, 18.734], [9.767, 0.965, 16.89], [0.929, 4.973, 14.065], [9.912, 8.202, 18.655], [5.067, 2.737, 20.674], [1.562, 9.287, 13.686], [3.282, 3.238, 19.883], [3.183, 7.128, 20.206], [8.247, 9.247, 16.695], [10.273, 0.195, 24.103], [8.522, 4.293, 24.529], [5.021, 4.292, 24.537], [5.104, 7.661, 20.852], [8.524, 1.487, 24.478], [1.525, 9.547, 24.527], [8.15, 5.986, 16.964], [1.548, 2.736, 20.834], [1.41, 7.707, 20.986], [10.272, 9.222, 22.714], [8.521, 9.544, 24.529], [5.022, 6.735, 24.48], [3.274, 5.442, 24.105], [10.27, 1.445, 22.519], [3.275, 0.192, 24.106], [1.52, 6.736, 24.472], [8.437, 2.698, 20.925], [1.519, 1.488, 24.476], [10.256, 1.718, 20.381], [10.174, 6.962, 20.295], [10.097, 7.469, 15.501], [6.773, 0.193, 24.106], [3.275, 3.973, 22.714], [8.521, 2.857, 23.003], [5.78, 10.344, 20.646], [6.769, 3.974, 22.716], [3.274, 1.446, 22.523], [5.023, 9.543, 24.533], [5.201, 9.283, 19.084], [6.767, 6.696, 22.524], [8.715, 5.543, 20.401], [6.77, 9.224, 22.713], [2.984, 5.182, 19.985], [10.272, 6.695, 22.519], [8.521, 8.108, 23.003], [6.771, 5.442, 24.107], [2.185, 10.02, 18.479], [4.428, 7.146, 18.482], [8.406, 9.43, 18.734], [1.199, 9.261, 16.719], [4.146, 6.05, 16.948], [1.525, 4.294, 24.529], [3.274, 6.696, 22.522], [5.026, 1.486, 24.482], [6.537, 0.391, 18.36], [8.524, 6.734, 24.473], [0.718, 7.153, 17.27], [6.886, 6.677, 20.37], [10.274, 3.971, 22.714], [5.023, 8.105, 23.004], [1.524, 2.857, 23.002], [10.274, 5.442, 24.102], [8.599, 0.426, 20.01], [6.774, 1.462, 20.377], [2.901, 1.702, 18.476], [5.022, 2.855, 23.006], [6.771, 1.448, 22.522], [4.134, 9.75, 17.333], [2.836, 1.696, 11.55], [6.166, 10.39, 14.868], [4.332, 9.346, 15.194], [2.872, 2.711, 16.515], [3.382, 9.414, 19.894], [9.857, 3.672, 16.327], [3.977, 4.107, 17.696], [3.407, 4.138, 14.834], [9.828, 7.702, 12.696], [6.405, 1.567, 16.691], [8.373, 5.736, 13.714], [7.831, 2.812, 17.716], [9.514, 4.182, 14.431], [0.29, 10.31, 15.254], [2.889, 5.258, 12.468], [8.029, 7.51, 15.663], [5.092, 7.491, 15.706], [6.659, 5.204, 19.085], [1.263, 7.362, 13.143], [2.342, 6.359, 16.401], [6.898, 8.125, 18.886], [1.86, 1.007, 15.278]]}, "structure_after_r2SCAN": {"cell_angstrom": [10.5, 10.5, 30.0], "elements": "O Si O Si O O O Si O O Si Si O O Si Si O Si O Si O O O O O O Si O O Si Si O Si O O O O O O O O O Si O Si Si Si Si O O O O O O O O Si Si O O O O Si Si O O Si O O O O Si O O Hf O Hf O O O O O O O Hf Hf O Hf O O O O O O O O O O O Hf O Hf O O O Hf Hf O Hf O Hf O O O O Hf O O O O O Hf Hf Hf O Hf O Hf O O O O O Hf Hf O Hf Hf Hf O Hf O Hf O O Po O Po Po O O O O O In O O In Po O Po O O Po O O O", "tags": "10011010111001110001011000111001110010000001100101111000100010110011111012112111111111122212211122222221211122212221212122211111222121122221112211111111111111111111111", "positions_angstrom": [[6.121, 1.749, 12.684], [8.084, 5.656, 6.891], [2.458, 1.23, 8.087], [9.913, 2.902, 17.196], [4.147, 5.981, 10.149], [4.621, 7.228, 5.796], [2.556, 3.096, 10.129], [8.967, 0.831, 7.476], [5.229, 6.254, 12.487], [5.761, 8.073, 10.714], [2.128, 4.376, 13.426], [7.81, 8.662, 7.093], [7.625, 8.585, 8.726], [8.499, 6.404, 11.063], [4.258, 5.329, 11.602], [6.562, 9.15, 9.83], [8.011, 5.58, 8.52], [2.859, 3.557, 6.058], [8.404, 7.239, 6.564], [8.509, 6.841, 12.622], [5.014, 1.647, 7.534], [8.362, 0.453, 13.148], [8.634, 1.686, 10.766], [6.356, 9.006, 6.461], [0.539, 3.223, 8.256], [4.599, 8.04, 8.26], [6.078, 2.841, 11.472], [9.53, 4.186, 10.155], [7.27, 7.855, 12.876], [5.016, 5.669, 6.21], [3.93, 6.607, 8.686], [7.285, 10.033, 10.955], [1.236, 7.388, 9.578], [4.74, 3.749, 11.67], [9.648, 1.973, 6.527], [4.716, 5.544, 7.788], [1.291, 0.864, 10.532], [10.43, 6.488, 9.244], [6.643, 5.344, 6.126], [5.637, 10.237, 9.049], [2.336, 6.854, 8.444], [2.965, 3.714, 7.67], [6.07, 1.26, 8.681], [7.352, 3.804, 11.48], [5.731, 7.807, 12.342], [10.417, 3.417, 6.737], [4.815, 8.59, 6.73], [8.557, 0.269, 11.556], [9.85, 0.458, 8.77], [9.847, 9.888, 11.183], [2.753, 8.429, 18.412], [9.708, 3.074, 12.576], [1.611, 7.351, 11.147], [3.967, 4.629, 5.463], [7.546, 1.38, 8.034], [0.984, 8.976, 9.335], [7.12, 1.214, 13.899], [3.644, 0.997, 6.945], [3.87, 9.921, 6.515], [9.304, 4.615, 6.506], [1.826, 2.807, 12.878], [1.226, 3.705, 5.755], [9.106, 5.694, 9.73], [8.874, 3.213, 11.256], [8.76, 9.914, 6.688], [3.258, 1.998, 5.699], [0.256, 10.269, 9.903], [4.776, 8.81, 13.134], [5.833, 2.137, 10.026], [7.738, 2.437, 14.789], [1.295, 0.857, 19.334], [2.073, 2.758, 8.622], [11.308, 6.332, 18.92], [4.053, 10.206, 22.552], [9.347, 5.265, 19.046], [4.994, 2.499, 15.636], [2.301, 9.092, 22.838], [9.287, 8.999, 20.688], [10.814, 3.536, 18.418], [9.982, 1.278, 17.206], [0.766, 5.185, 13.715], [10.648, 8.853, 18.544], [5.82, 3.619, 20.484], [1.548, 9.697, 13.605], [4.05, 3.947, 19.618], [3.969, 7.995, 20.169], [9.104, 9.573, 16.442], [11.051, 1.179, 23.94], [9.3, 5.276, 24.367], [5.799, 5.276, 24.374], [5.893, 8.638, 20.76], [9.303, 2.471, 24.316], [2.303, 10.53, 24.364], [9.525, 6.51, 17.163], [2.28, 3.61, 20.599], [2.189, 8.619, 20.822], [11.05, 10.206, 22.551], [9.3, 10.528, 24.366], [5.8, 7.719, 24.317], [4.052, 6.426, 23.943], [11.048, 2.429, 22.356], [4.053, 1.176, 23.943], [2.298, 7.72, 24.309], [9.258, 3.768, 20.555], [2.297, 2.472, 24.313], [11.06, 2.466, 20.208], [10.928, 7.809, 20.293], [10.83, 7.736, 15.357], [7.551, 1.177, 23.943], [4.053, 4.956, 22.552], [9.299, 3.841, 22.841], [6.322, 11.273, 20.54], [7.547, 4.957, 22.553], [4.053, 2.43, 22.361], [5.801, 10.527, 24.37], [5.928, 10.118, 18.96], [7.546, 7.68, 22.361], [9.381, 6.473, 20.573], [7.548, 10.208, 22.551], [3.948, 6.026, 19.441], [11.05, 7.679, 22.356], [9.3, 9.092, 22.84], [7.549, 6.425, 23.945], [2.842, 10.611, 18.32], [5.296, 8.054, 18.536], [9.323, 10.317, 18.538], [1.77, 9.647, 16.578], [4.637, 6.536, 17.462], [2.304, 5.278, 24.366], [4.052, 7.68, 22.359], [5.804, 2.47, 24.319], [7.193, 1.211, 18.229], [9.302, 7.718, 24.31], [1.308, 7.538, 17.328], [7.646, 7.648, 20.209], [11.052, 4.954, 22.551], [5.801, 9.089, 22.842], [2.302, 3.841, 22.839], [11.052, 6.426, 23.94], [9.266, 1.294, 19.972], [7.442, 2.252, 20.246], [3.561, 2.242, 18.384], [5.8, 3.839, 22.843], [7.549, 2.431, 22.359], [4.742, 10.427, 17.21], [2.796, 1.72, 11.579], [6.41, 10.634, 14.893], [4.732, 9.434, 15.276], [3.332, 3.198, 16.39], [4.036, 10.131, 19.754], [10.531, 3.414, 15.831], [4.774, 4.457, 17.605], [3.226, 4.306, 14.57], [9.827, 7.779, 12.931], [6.738, 2.5, 16.698], [8.394, 5.728, 13.78], [8.435, 3.556, 17.561], [9.435, 4.053, 14.296], [0.759, 10.785, 15.248], [2.779, 5.233, 12.216], [8.821, 7.706, 15.747], [5.567, 7.715, 15.896], [7.485, 6.051, 19.016], [1.253, 7.583, 13.244], [2.895, 6.54, 16.549], [7.7, 9.1, 18.726], [2.424, 1.398, 15.478]]}, "run_times": ["melt and quench of 2 cells with the learned potential PET-MAD, 64 runs (167 atoms): 2,156 to 4,934 s each on 4 vCPUs (AMD EPYC, Intel Xeon).", "r²SCAN relaxation, 125 runs (167 atoms): 555 to 2,486 s each on 16 vCPUs (AMD EPYC, Intel Xeon).", "HSE06 single point, 4 runs (167 atoms): 668 to 1,699 s each on 16 vCPUs (AMD EPYC, Intel Xeon)."]}